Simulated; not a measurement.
{"film": "amorphous InGaZnO₄ of low density (5.53 g/cm³)", "defect": "one added H", "series": "Added H atoms in amorphous InGaZnO₄ of low density (5.53 g/cm³), from site to site", "method": "Plane-wave PAW DFT in our DFT code, at the one k-point (¼, ¼, ¼) and at the film's own fixed lattice. r²SCAN found the structures, with the middle of a smooth cutoff at 330 eV in the searches and then at 540 eV. HSE06, DD-PBE0 and HISS are single points at those structures, at 510 eV. DD-PBE0 has 1/ε∞ = 0.292 of exact exchange, by the film's calculated ε∞, and HISS is a double range-separated hybrid. An even number of electrons was relaxed without spin, and then tested for a lower magnetic state in r²SCAN, but in the hybrids only at saddles with a narrow gap. \"HSE06, relaxed\" is no single point, but has each structure converged again in HSE06. At each charge DFT relaxed starting structures about the site, and for a full shell that stayed there a learned potential proposed more. The lowest form at the site was taken, which needn't be the lowest in the cell. Where hops were searched, it then settled, step by step, into any lower minimum that it reaches with its electrons kept, either over less than 0.2 eV or, if that minimum is no hop away, by a way no higher than its lowest hop. Values are for the settled form unless they say otherwise. H was searched throughout one sphere, of radius 3.5 Å about an O, so its forms lie at different places. At +1 it's a hydroxyl. At −1 it was searched as H⁻ on metal, and separately as a hydroxyl beside two electrons that metals trap within 4.2 Å of the H, and a level takes the lower of those in each method unless it says otherwise. That second search mostly began by drawing two metals together as the O between them made way. It had no learned potential, hops or settling, so how fast its form arises is unknown, and charge 0 wasn't started from it. A hop moves an O or H by over 1.5 Å to another site, or changes what an H is bonded to. It keeps any trapped electrons at every minimum and saddle on its way, and in r²SCAN has a barrier back of at least 0.15 eV. Its barrier is r²SCAN's highest saddle over the start, with no zero-point energy or correction for images. Where it has several, those within 0.1 eV of that one were tested too, and some lower ones, as where its prefactor is large. Its rate adds the waiting time over any of them that lengthens the wait by a quarter or more in some method. An untested one may still be the slowest. A rate is along that one way, and counts no time in any minimum but the start. A hop's end may fall further. A single hop may be undone, so these aren't the activation energies of diffusion. Climbing-image nudged elastic bands (NEBs) ran towards the likeliest neighbouring minima. A saddle was sought at each hump, and any that converged was relaxed down both sides, until saddles, or NEBs with no hump, joined the two ends, or a few rounds had run. The lowest hops found are given, with each sort of end in turn. Rates are from harmonic transition-state theory with quantum modes and no thermal expansion, times Skodje and Truhlar's tunnelling factor for a parabolic barrier. A prefactor is one saddle's rate divided by exp(−barrier/kT), so it includes the zero-point energy, which the barrier leaves out. Every method's rate has r²SCAN's prefactor, in which any other mode within 15 cm⁻¹ of zero counts as 15. The modes are the whole cell's, at the lower cutoff. Structures and charges are r²SCAN's. In, Ga and Zn count as bonded to O within 2.65, 2.35 and 2.5 Å, and to H within 2.45, 2.2 and 2.25. A bond to O is broken or made if it passes that by 0.15 Å on both sides. Coordinates are in Å from the O, the vacant site, the H or the middle of two H.", "film's_making": "The film is modelled by 8 cubic, periodic and stoichiometric cells of 168 atoms, with no surface and no hydrogen of their own. A learned potential cooled each from a melt, at 10 K/ps from 1,900 to 700 K, in a swollen box that it then released, which left it less dense, with wider voids. r²SCAN relaxed the cells to zero pressure, though a cube keeps a shear stress of about 1 GPa, and aged them: it put a vacancy (neutral, and +2) or a proton at each O, or a hydride beside each metal atom, relaxed, undid that and relaxed again, and kept any form that was over 0.04 eV lower with no O–O or metal–metal bond. A wider search can still find lower ones. A sputtered or ALD film isn't made so, and its structure may differ.", "known_errors": "At 34 sites r²SCAN's search was repeated with twice the effort and another seed. Of their 50 lowest barriers, 37 stayed within 0.05 eV. The rest moved by a median of 24%, and three several-fold, mostly as the defect began in another form. At the full cutoff and with opposite finite differences, 12 hops' r²SCAN prefactors moved by 0.08 of a decade (root mean square; 20%), but the harmonic approximation itself wasn't tested. Converged again in cells eight times as large, in r²SCAN at the lower cutoff, 61 barriers moved by 0.10 eV (root mean square; 12% of their mean), and most where the defect rearranges the film widely. Nine more had saddles whose filled level lay over r²SCAN's conduction edge or within 0.3 eV of it, and at least four of those ionised. Even with their electrons kept at the defect, the nine fell by 25% on average (17% in HSE06 at those structures), and two by over 75%. At the same structures, 31 r²SCAN barriers differed in VASP by 0.05 eV (root mean square; 6%). Against the RPA at the same structures, 36 barriers of defects with H were on average 12% lower in r²SCAN, and 7 to 8% in HSE06 and DD-PBE0, while HISS's scattered by 12%. For 24 of bare vacancies, the root mean square difference was 5% in HSE06 and DD-PBE0, 10% in r²SCAN and 14% in HISS. ", "lab_check": "We found no measurement of single hops in a film, or of H⁻'s, so only H⁺'s long-range diffusion was tested. For H⁺ in crystalline In₂O₃, HSE06's diffusivity at 450 °C was 6 times the measured one, within our bar of 30 times, but its activation energy was 44% (0.21 eV) too high, which misses our bar of 25%. In amorphous InGaZnO₄, HSE06's diffusivity (a geometric mean of eight cells) was off from four measured ones by a factor of 12 (from the logarithms' root mean square), within the bar of 30, being about 12 times too low at 100 °C and 19 times too high at 400. Its activation energy was 54% (0.44 eV) over the slope through those four, which misses the bar of 25%, and the other methods' were 46 to 68% over. The search was widened after the first comparison, in which HSE06 had a factor of 14 and 61%. The four are from one study, by way of a later paper's figure, of films rich in H whose ratio we took to be 1:1:1, and don't lie on one line: deuterium's slope up to 200 °C is 0.89 eV, and H's from 300 °C is 1.29. In crystalline ZnO, where we set no bar as measured slopes disagree, HSE06's diffusivity at 300 °C was about 85 times two measured ones, which traps may lower. Models of films' anneals and transistors' drift that were built on like calculations have missed their tests against measurements.", "cell": {"atoms": "In24 Ga24 Zn24 O96", "side_Å": 13.27, "film's_density_g/cm³": 5.53}, "site": "cell 6, site 106, an O that was chosen at random, apart from its cell's others", "charges": [{"charge": "+1", "start": {"hydrogen_is": "a hydroxyl", "hydrogen": [{"nearest_O_Å": 0.967, "next_O_Å": 2.52, "between_those_O_Å": 3.39, "nearest_O's_metals": "In at 2.18 Å (6 O), In at 2.25 Å (6 O)", "Bader_charge_e": 0.57}]}, "search": "15 relaxations at neighbouring places, 33 NEBs and 48 saddles", "hops": [{"hop": "the proton moves to another O", "saddles_on_the_way": 3, "at_the_highest": "H turns on its O", "H_moves_Å": [3.95], "film's_change": {"furthest_move": "O by 2.75 Å", "move_over_0.5_Å": "4 O and 2 In", "bonds_broken": "3 In–O", "bonds_made": "2 In–O and 1 Ga–O"}, "saddle": {"its_unstable_mode_moves_most": "H", "hydrogen": [{"nearest_O_Å": 0.958, "next_O_Å": 2.44, "between_those_O_Å": 2.69, "nearest_O's_metals": "Ga at 1.91 Å (5 O), In at 2.11 Å (5 O)", "Bader_charge_e": 0.53}], "atoms_within_3.5_Å_of_the_moving_H_xyz": "H 0.00 0.00 0.00; O 0.76 -0.36 -0.46; O -1.63 -1.32 -1.24; Ga 0.26 -1.39 -1.99; In -2.44 0.15 0.11; In 2.15 -0.49 1.12; O 0.98 0.92 2.14; O -2.18 -1.44 1.58; O -2.09 1.18 1.89; Zn -0.68 -2.62 1.68; O 1.24 -2.75 1.16; O -0.35 -0.24 -3.32; O 3.29 0.73 -0.27; In -0.54 2.51 2.28", "imaginary_wavenumber_cm⁻¹": 352}, "end": {"hydrogen_is": "a hydroxyl", "hydrogen": [{"nearest_O_Å": 0.987, "next_O_Å": 1.83, "between_those_O_Å": 2.8, "nearest_O's_metals": "Zn at 2.15 Å (4 O), In at 2.16 Å (5 O), In at 2.23 Å (6 O)", "Bader_charge_e": 0.59}]}, "end_over_the_start_eV": {"r²SCAN": 0.93, "HSE06": 0.9, "DD-PBE0": 0.86, "HISS": 0.79, "HSE06, relaxed": 0.9}, "barrier_eV": {"r²SCAN": 1.2, "HSE06": 1.21, "DD-PBE0": 1.17, "HISS": 1.13, "HSE06, relaxed": 1.2}, "barrier's_range_across_methods": {"eV": 0.08, "percent_of_their_mean": 7}, "zero-point_change_eV": 0.01, "rates": {"100 °C": {"prefactor_THz": 4.1, "log10_of_the_rate_per_second": {"r²SCAN": -3.7, "HSE06": -3.7, "DD-PBE0": -3.2, "HISS": -2.7, "HSE06, relaxed": -3.6}, "range_in_decades": 1.1, "H's_rate_over_D's": 1.4}, "250 °C": {"prefactor_THz": 4.5, "log10_of_the_rate_per_second": {"r²SCAN": 1.1, "HSE06": 1.0, "DD-PBE0": 1.3, "HISS": 1.8, "HSE06, relaxed": 1.1}, "range_in_decades": 0.8, "H's_rate_over_D's": 1.4}, "400 °C": {"prefactor_THz": 4.7, "log10_of_the_rate_per_second": {"r²SCAN": 3.7, "HSE06": 3.6, "DD-PBE0": 3.9, "HISS": 4.2, "HSE06, relaxed": 3.7}, "range_in_decades": 0.6, "H's_rate_over_D's": 1.4}}}, {"hop": "the proton moves to another O", "saddles_on_the_way": 1, "H_moves_Å": [2.81], "film's_change": {"furthest_move": "O by 2.24 Å", "move_over_0.5_Å": "2 O", "bonds_broken": "2 In–O", "bonds_made": "1 In–O and 1 Ga–O"}, "saddle": {"its_unstable_mode_moves_most": "H", "hydrogen": [{"nearest_O_Å": 1.055, "next_O_Å": 1.45, "between_those_O_Å": 2.43, "nearest_O's_metals": "Ga at 1.88 Å (4 O), Ga at 1.91 Å (4 O)", "Bader_charge_e": 0.63}], "atoms_within_3.5_Å_of_the_moving_H_xyz": "H 0.00 0.00 0.00; O 0.53 -0.70 -0.58; O -0.91 0.32 1.08; Ga -1.13 -1.58 -0.90; Ga 2.33 -0.52 -0.07; In 0.56 -0.28 2.42; O 2.08 0.82 1.19; O 0.98 2.33 -1.12; O -1.62 -0.43 -2.26; O -2.79 -1.47 -0.11; In -2.96 0.22 1.31; Ga 2.04 2.53 0.43; O -0.61 -3.33 -0.87", "imaginary_wavenumber_cm⁻¹": 116}, "end": {"hydrogen_is": "a hydroxyl", "hydrogen": [{"nearest_O_Å": 0.976, "next_O_Å": 2.11, "between_those_O_Å": 3.02, "nearest_O's_metals": "Ga at 1.89 Å (4 O), Ga at 2.02 Å (5 O)", "Bader_charge_e": 0.59}]}, "end_over_the_start_eV": {"r²SCAN": 0.5, "HSE06": 0.52, "DD-PBE0": 0.49, "HISS": 0.45, "HSE06, relaxed": 0.52}, "barrier_eV": {"r²SCAN": 1.32, "HSE06": 1.33, "DD-PBE0": 1.33, "HISS": 1.34, "HSE06, relaxed": 1.32}, "barrier's_range_across_methods": {"eV": 0.02, "percent_of_their_mean": 2}, "zero-point_change_eV": -0.02, "rates": {"100 °C": {"prefactor_THz": 4.3, "log10_of_the_rate_per_second": {"r²SCAN": -5.2, "HSE06": -5.3, "DD-PBE0": -5.3, "HISS": -5.5, "HSE06, relaxed": -5.2}, "range_in_decades": 0.3, "H's_rate_over_D's": 1.6}, "250 °C": {"prefactor_THz": 3.1, "log10_of_the_rate_per_second": {"r²SCAN": -0.2, "HSE06": -0.3, "DD-PBE0": -0.3, "HISS": -0.5, "HSE06, relaxed": -0.2}, "range_in_decades": 0.2, "H's_rate_over_D's": 1.5}, "400 °C": {"prefactor_THz": 2.4, "log10_of_the_rate_per_second": {"r²SCAN": 2.5, "HSE06": 2.4, "DD-PBE0": 2.4, "HISS": 2.3, "HSE06, relaxed": 2.5}, "range_in_decades": 0.2, "H's_rate_over_D's": 1.4}}}, {"hop": "the proton moves to another O", "saddles_on_the_way": 3, "H_moves_Å": [4.35], "film's_change": {"furthest_move": "O by 2.32 Å", "move_over_0.5_Å": "3 O", "bonds_broken": "2 In–O and 1 Ga–O", "bonds_made": "2 In–O and 1 Ga–O"}, "saddle": {"its_unstable_mode_moves_most": "H", "hydrogen": [{"nearest_O_Å": 1.188, "next_O_Å": 1.22, "between_those_O_Å": 2.37, "nearest_O's_metals": "Ga at 1.87 Å (4 O), In at 2.08 Å (5 O)", "Bader_charge_e": 0.6}], "atoms_within_3.5_Å_of_the_moving_H_xyz": "H 0.00 0.00 0.00; O 1.09 0.45 0.12; O -1.08 -0.24 -0.52; Ga 1.27 -0.30 -1.58; In -1.78 1.31 0.80; O -1.50 -0.32 2.24; Zn -0.06 -1.57 2.31; O 1.09 -2.16 -1.47; O 0.37 0.79 -2.74; In -2.31 -1.70 0.34; Zn -1.62 0.75 -2.40; In 2.50 0.56 1.65; O 1.85 -1.75 1.76; O -0.77 -2.88 1.06; O -2.38 2.10 -0.98", "imaginary_wavenumber_cm⁻¹": 749}, "end": {"hydrogen_is": "a hydroxyl", "hydrogen": [{"nearest_O_Å": 0.987, "next_O_Å": 1.74, "between_those_O_Å": 2.65, "nearest_O's_metals": "In at 2.13 Å (6 O), Zn at 2.18 Å (5 O), In at 2.31 Å (6 O)", "Bader_charge_e": 0.62}]}, "end_over_the_start_eV": {"r²SCAN": 0.34, "HSE06": 0.33, "DD-PBE0": 0.3, "HISS": 0.21, "HSE06, relaxed": 0.34}, "barrier_eV": {"r²SCAN": 1.34, "HSE06": 1.32, "DD-PBE0": 1.28, "HISS": 1.23, "HSE06, relaxed": 1.32}, "barrier's_range_across_methods": {"eV": 0.11, "percent_of_their_mean": 9}, "zero-point_change_eV": -0.05, "rates": {"100 °C": {"prefactor_THz": 12.0, "log10_of_the_rate_per_second": {"r²SCAN": -5.0, "HSE06": -4.7, "DD-PBE0": -4.3, "HISS": -3.5, "HSE06, relaxed": -4.8}, "range_in_decades": 1.5, "H's_rate_over_D's": 4.1}, "250 °C": {"prefactor_THz": 5.1, "log10_of_the_rate_per_second": {"r²SCAN": -0.2, "HSE06": 0.0, "DD-PBE0": 0.3, "HISS": 0.9, "HSE06, relaxed": 0.0}, "range_in_decades": 1.1, "H's_rate_over_D's": 2.8}, "400 °C": {"prefactor_THz": 3.2, "log10_of_the_rate_per_second": {"r²SCAN": 2.5, "HSE06": 2.6, "DD-PBE0": 2.9, "HISS": 3.3, "HSE06, relaxed": 2.6}, "range_in_decades": 0.8, "H's_rate_over_D's": 2.3}}}]}, {"charge": "−1", "start": {"hydrogen_is": "H on metal", "hydrogen": [{"nearest_O_Å": 2.597, "its_metals": "In at 1.93 Å (5 O), In at 2.04 Å (5 O)", "Bader_charge_e": -0.46}]}, "search": "22 relaxations at neighbouring places, 19 NEBs and 22 saddles", "ionising": "It can give electrons to the conduction band, as it becomes a hydroxyl. In r²SCAN the lowest such way found has its top 1.21 eV over the start. That is only an upper bound, and has no rate, since the band lies well over its true edge at this k-point.", "hops": [{"hop": "H moves among the metals", "saddles_on_the_way": 1, "H_moves_Å": [2.0], "film's_change": {"furthest_move": "In by 0.27 Å"}, "saddle": {"its_unstable_mode_moves_most": "H", "hydrogen": [{"nearest_O_Å": 2.677, "its_metals": "In at 2.01 Å (5 O)", "Bader_charge_e": -0.49}], "atoms_within_3.5_Å_of_the_moving_H_xyz": "H 0.00 0.00 0.00; In -0.82 -1.61 0.89; In 1.03 1.44 -1.74; O -2.41 -1.08 -0.44; O 1.15 -2.52 0.70; In -2.33 0.64 -1.53; O 0.75 2.94 -0.36; O 2.77 0.28 -1.37; O -2.50 1.91 0.21; O -1.40 -0.73 2.83; O -1.04 2.12 -2.27; O 0.29 -2.37 -2.35; In 0.07 0.59 3.35; Zn -1.16 3.19 -0.42", "imaginary_wavenumber_cm⁻¹": 128}, "end": {"hydrogen_is": "H on metal", "hydrogen": [{"nearest_O_Å": 2.639, "its_metals": "In at 1.84 Å (5 O), In at 2.22 Å (5 O)", "Bader_charge_e": -0.46}]}, "end_over_the_start_eV": {"r²SCAN": -0.04, "HSE06": -0.01, "DD-PBE0": 0.0, "HISS": 0.02, "HSE06, relaxed": -0.01}, "barrier_eV": {"r²SCAN": 0.23, "HSE06": 0.28, "DD-PBE0": 0.3, "HISS": 0.36, "HSE06, relaxed": 0.28}, "barrier's_range_across_methods": {"eV": 0.13, "percent_of_their_mean": 45}, "zero-point_change_eV": -0.07, "rates": {"100 °C": {"prefactor_THz": 40.0, "log10_of_the_rate_per_second": {"r²SCAN": 10.5, "HSE06": 9.9, "DD-PBE0": 9.5, "HISS": 8.8, "HSE06, relaxed": 9.8}, "range_in_decades": 1.8, "H's_rate_over_D's": 1.5}, "250 °C": {"prefactor_THz": 27.0, "log10_of_the_rate_per_second": {"r²SCAN": 11.3, "HSE06": 10.8, "DD-PBE0": 10.5, "HISS": 10.0, "HSE06, relaxed": 10.7}, "range_in_decades": 1.2, "H's_rate_over_D's": 1.3}, "400 °C": {"prefactor_THz": 23.0, "log10_of_the_rate_per_second": {"r²SCAN": 11.7, "HSE06": 11.3, "DD-PBE0": 11.1, "HISS": 10.7, "HSE06, relaxed": 11.3}, "range_in_decades": 1.0, "H's_rate_over_D's": 1.2}}}, {"hop": "from H on metal to a hydroxyl", "saddles_on_the_way": 2, "H_moves_Å": [3.27], "film's_change": {"furthest_move": "O by 1.48 Å", "move_over_0.5_Å": "4 O, 1 Ga and 1 In", "bonds_broken": "2 In–O", "bonds_made": "3 Ga–O"}, "saddle": {"its_unstable_mode_moves_most": "H", "hydrogen": [{"nearest_O_Å": 1.458, "its_metals": "In at 1.79 Å (3 O)", "Bader_charge_e": 0.02}], "atoms_within_3.5_Å_of_the_moving_H_xyz": "H 0.00 0.00 0.00; O -0.30 1.42 -0.14; In 0.36 -1.60 0.72; In 1.76 1.44 -0.97; Ga -0.62 1.80 1.75; Zn -1.10 1.11 -2.17; O 0.72 0.65 -2.58; O -1.62 0.40 2.37; O 1.08 1.42 2.45; O -1.29 -2.91 0.57; O 0.91 -1.51 2.87; O -2.54 -0.11 -2.22", "imaginary_wavenumber_cm⁻¹": 634}, "end": {"hydrogen_is": "a hydroxyl", "hydrogen": [{"nearest_O_Å": 0.969, "next_O_Å": 2.29, "between_those_O_Å": 3.11, "nearest_O's_metals": "Ga at 2.05 Å (5 O), Ga at 2.08 Å (5 O), In at 2.41 Å (5 O)", "Bader_charge_e": 0.59}], "trapped_electrons": {"of_the_highest_filled_level": "In with 3 O has 30% (and gains 0.83 e), In with 5 O has 11% (and gains 0.28 e)", "closest_of_those_metals": "In–In at 2.94 Å, against 3.86 in the perfect film"}}, "end_over_the_start_eV": {"r²SCAN": -0.16, "HSE06": -0.04, "DD-PBE0": 0.05, "HISS": 0.35, "HSE06, relaxed": -0.03}, "barrier_eV": {"r²SCAN": 1.03, "HSE06": 1.18, "DD-PBE0": 1.25, "HISS": 1.47, "HSE06, relaxed": 1.17}, "barrier's_range_across_methods": {"eV": 0.44, "percent_of_their_mean": 36}, "zero-point_change_eV": -0.1, "rates": {"100 °C": {"prefactor_THz": 1200.0, "log10_of_the_rate_per_second": {"r²SCAN": 1.2, "HSE06": -0.8, "DD-PBE0": -1.8, "HISS": -4.7, "HSE06, relaxed": -0.7}, "range_in_decades": 5.9, "H's_rate_over_D's": 1.6}, "250 °C": {"prefactor_THz": 700.0, "log10_of_the_rate_per_second": {"r²SCAN": 4.9, "HSE06": 3.5, "DD-PBE0": 2.8, "HISS": 0.7, "HSE06, relaxed": 3.6}, "range_in_decades": 4.2, "H's_rate_over_D's": 1.4}, "400 °C": {"prefactor_THz": 550.0, "log10_of_the_rate_per_second": {"r²SCAN": 7.0, "HSE06": 5.9, "DD-PBE0": 5.4, "HISS": 3.8, "HSE06, relaxed": 6.0}, "range_in_decades": 3.3, "H's_rate_over_D's": 1.3}}}]}], "note_on_the_runs": "A run of rough relaxations has up to four, with the time of all and the steps of the longest.", "run_times": ["rough r²SCAN relaxations of a search, in our DFT code, 5 runs (169 atoms): 327 to 1,003 s each on 4 vCPUs (AMD EPYC, Intel Xeon).", "rough r²SCAN bands, with their saddles and descents, in our DFT code, 52 runs (169 atoms): 135 to 7,955 s each on 8 vCPUs (AMD EPYC, AMD EPYC 9755, Intel Xeon).", "r²SCAN saddle search and single point, in our DFT code, 6 runs (169 atoms): 230 to 352 s each on 8 vCPUs (AMD EPYC, AMD EPYC 9755, Intel Xeon).", "single points in HSE06, DD-PBE0, HISS, with the search for lower states, in our DFT code, 8 runs (169 atoms): 39 to 50 s each on one H100.", "HSE06 saddle search and single point, in our DFT code, 4 runs (169 atoms): 31 to 62 s each on one H100.", "r²SCAN relaxation and single point, in our DFT code, 5 runs (169 atoms): 172 to 282 s each on 8 vCPUs (AMD EPYC, Intel Xeon).", "HSE06 relaxation and single point, in our DFT code, 4 runs (169 atoms): 23 to 28 s each on one H100.", "the whole cell's rough r²SCAN force constants, by finite differences, in our DFT code, 5 runs (169 atoms): 184 to 234 s each on one H100.", "rough r²SCAN relaxations of a search, in our DFT code, 5 runs (169 atoms): 341 to 507 s each on 8 vCPUs (AMD EPYC).", "single points in HSE06, DD-PBE0, HISS, with the search for lower states, in our DFT code, 2 runs (169 atoms): 47 to 51 s each on one H200.", "HSE06 saddle search and single point, in our DFT code (169 atoms): 37 s on one H200.", "HSE06 relaxation and single point, in our DFT code (169 atoms): 25 s on one H200.", "the whole cell's rough r²SCAN force constants, by finite differences, in our DFT code, 2 runs (169 atoms): 173 to 195 s each on one H200.", "single points in r²SCAN, HSE06, DD-PBE0, HISS, with the search for lower states, in our DFT code, 2 runs (169 atoms): 54 to 65 s each on one H100."]}